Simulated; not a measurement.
{"formula": "Rb3CdSn4", "space_group": "Pmmn", "property": "Mössbauer parameters", "of": {"nucleus": "119Sn"}, "method": {"name": "r²SCAN", "program": "dft", "known_error": "In our tests its isomer shifts missed 27 measured ones by 0.12 mm/s on average, and its splittings were typically a quarter off, and too large for tin(II)."}, "notes": ["The parameters are for atoms at rest. Velocities are for the γ ray of 23.87 keV. The splitting has the sign of eQVzz, for the excited level's tabulated quadrupole moment Q of −132 mb (Stone, IAEA, INDC(NDS)-0833, 2021). A site's number counts its element's sites in the structure's order.", "The isomer shift is against CaSnO₃ or SnO₂, from the density at the nucleus by a straight line that is fitted to the measured shifts of 27 sites. How well it ranks similar crystals hasn't been tested.", "Spin–orbit coupling is left out, which can move the gradients at and beside Sn. In our tests it moved some heavy elements' by next to nothing, and Bi's in Bi₂Se₃ by over half."], "values": {"sites": {"Sn1": {"isomer_shift_mm_per_s": 2.31, "quadrupole_splitting_mm_per_s": 0.7, "Vzz_1e21_V_per_m2": -7.84, "asymmetry": 0.68, "Vzz_axis": "at 47° to its shortest bond (to Sn)"}, "Sn2": {"isomer_shift_mm_per_s": 2.4, "quadrupole_splitting_mm_per_s": -0.73, "Vzz_1e21_V_per_m2": 8.25, "asymmetry": 0.61, "Vzz_axis": "at 69° to its shortest bond (to Cd)"}}, "mean_isomer_shift_mm_per_s": 2.35}, "structure": {"origin_choice": 2, "cell": {"a": 7.25, "b": 13.621, "c": 6.59}, "sites": [["Rb", "2a", 0.25, 0.25, 0.0564], ["Rb", "4e", 0.25, 0.0086, 0.6783], ["Cd", "2b", 0.25, 0.75, 0.7985], ["Sn", "4e", 0.25, 0.6373, 0.1837], ["Sn", "4f", 0.5006, 0.25, 0.5487]], "relaxed_in": "r²SCAN", "starting_structure": "a guess, made by putting other elements into another crystal's structure, and relaxing or resizing it with learned potentials"}, "ground_state": {"method": "r²SCAN", "program": "dft", "energy_above_hull_meV_per_atom": 19, "magnetic_order": "none"}, "notes_on_the_results": {"notes": ["At Sn1, a coarser mesh of k-points changes the quadrupole splitting by 0.04 mm/s.", "At Sn2, a coarser mesh of k-points changes the quadrupole splitting by 0.08 mm/s.", "By Löwdin's projections, Sn1's valence shell holds 1.64 s and 2.99 p electrons, of which the p orbital along the axis of Vzz holds 1.09 electrons, and the two across it 0.95 each on average; Sn2's valence shell holds 1.67 s and 3.03 p electrons, of which the p orbital along the axis of Vzz holds 0.87 electrons, and the two across it 1.08 each on average. These counts move charge from anions to cations, so they compare only between sites with like neighbours, and to about 0.03 electron. In our tests such counts followed large changes of a gradient, but not always those of about 10%. In a few test crystals an s electron was worth about +3.6 mm/s of shift, and a p electron −0.4."]}, "run_times": {"this_property": ["r²SCAN single point with electric field gradients, 2 runs (16 atoms): 31 s (144 k-points) and 68 s (320 k-points) on 16 vCPUs (Intel Xeon).", "r²SCAN single point (16 atoms, 144 k-points): 32 s on 16 vCPUs (Intel Xeon).", "Together these used 35 vCPU-minutes."]}}